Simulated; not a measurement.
{"formula": "BaSr3Ga2", "space_group": "Pmc2_1", "property": "Bader charges", "method": {"name": "r²SCAN, with Bader's analysis of the density", "program": "our DFT code", "known_error": "In our tests on over 100 crystals, our DFT code's and VASP's mean charges of an element differed by 0.01 e in the median, and by about 0.3 e at most, in perchlorates, where our DFT code's match a calculation with all the electrons."}, "notes": ["Sites are numbered by element in the order of the structure's list, and are given only where an element's atoms differ by 0.05 e or more.", "A Bader charge is not an oxidation state: in a salt it's usually smaller, and in an alloy it also counts how the atoms share the space.", "Our own script averages the atoms' charges, and gives any maximum of the density on a bond between two like atoms of a non-metal or metalloid to those atoms.", "Electrons between the atoms, as in an electride, count as an atom's unless the density has a maximum there."], "caution": "The crystal's structure or ground state is in some doubt; see the notes after the results.", "values": {"mean_charges_e": {"Ba": 1.01, "Sr": 1.17, "Ga": -2.26}, "charges_of_unlike_sites_e": {"Ga1": -2.37, "Ga2": -2.15}, "mean_basin_volumes_Å3": {"Ba": 36.2, "Sr": 27.0, "Ga": 58.9}}, "structure": {"cell": {"a": 4.408, "b": 11.269, "c": 9.464}, "sites": [["Ba", "2a", 0, 0.0723, 0], ["Sr", "2a", 0, 0.3045, 0.3306], ["Sr", "2b", 0.5, 0.204, 0.6616], ["Sr", "2b", 0.5, 0.4349, 0.9963], ["Ga", "2a", 0, 0.4127, 0.7082], ["Ga", "2b", 0.5, 0.0933, 0.2903]], "relaxed_in": "r²SCAN", "starting_structure": "a calculated one from the Alexandria database"}, "ground_state": {"method": "r²SCAN", "program": "our DFT code", "energy_above_hull_meV_per_atom": 61, "magnetic_order": "antiferromagnetic"}, "notes_on_the_results": {"notes": ["The remaining notes are on the crystal's structure and ground state.", "Only some starts reach its moments, and DFT often gives such a metal moments that the real one lacks, so this one's may not be real."]}, "run_times": {"this_property": ["Our DFT code, r²SCAN single point with Bader charges (24 atoms, 96 k-points, spin-polarised): 5.1 min on 16 vCPUs (AMD EPYC)."]}}